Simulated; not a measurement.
{"formula": "LaNb7O12", "space_group": "P2_1/c", "property": "band gap under pressure", "method": {"name": "r²SCAN, from cells of slightly less and more volume with the shape and atoms relaxed, at 0 K", "program": "dft", "known_error": "In our tests of r²SCAN on nine mostly stiff crystals without moments, the gap's dE/d ln V was on average 1.0 eV from the measured one and its dE/dP 7 meV per GPa, though a soft crystal's error per GPa can be many times that."}, "caution": "Some of these results are doubtful; see the notes after them.", "values": {"gap_slope_with_pressure_meV_per_GPa": null, "gap_slope_with_log_volume_eV": null, "least_direct_gap_slope_with_log_volume_eV": null, "hydrostatic_bulk_modulus_GPa": 179}, "structure": {"cell": {"a": 10.797, "b": 9.226, "c": 10.341, "beta": 104.35}, "sites": [["La", "4e", 0.3335, 0.017, 0.0508], ["Nb", "4e", -0.0001, 0.1146, 0.8398], ["Nb", "4e", 0.1489, 0.6273, 0.9613], ["Nb", "4e", 0.1553, 0.1254, 0.6176], ["Nb", "4e", 0.2799, 0.1159, 0.4075], ["Nb", "4e", 0.2824, 0.6235, 0.2324], ["Nb", "4e", 0.4118, 0.6343, 0.0319], ["Nb", "4e", 0.419, 0.1192, 0.6846], ["O", "2a", 0, 0, 0], ["O", "2c", 0, 0, 0.5], ["O", "4e", 0.0043, 0.2323, 0.6839], ["O", "4e", 0.1363, 0.741, 0.621], ["O", "4e", 0.1388, 0.5056, 0.7839], ["O", "4e", 0.1508, 0.0089, 0.7937], ["O", "4e", 0.1508, 0.236, 0.9541], ["O", "4e", 0.2809, 0.7291, 0.4208], ["O", "4e", 0.2912, 0.2313, 0.2206], ["O", "4e", 0.4139, 0.7304, 0.6873], ["O", "4e", 0.4238, 0.2491, 0.0186], ["O", "4e", 0.4292, 0.502, 0.3562], ["O", "4e", 0.4309, 0.5007, 0.8621]], "relaxed_in": "r²SCAN", "starting_structure": "a calculated one from the Materials Project"}, "ground_state": {"method": "r²SCAN", "program": "dft", "energy_above_hull_meV_per_atom": 0, "band_gap_eV": 0.61, "magnetic_order": "none"}, "notes_on_the_results": {"notes": ["With 2% less and more volume (steps of 0.02 in ln V), and the shape and atoms relaxed, the pressure changes by +3.77 and −3.39 GPa, which is a bulk modulus of 179 GPa. Each 1% of volume changes a by 0.28%, b by 0.46% and c by 0.28%, and the angles too.", "The r²SCAN gap changes by +21 meV when squeezed and by −9 meV when stretched. Those make no single slope. The squeezed side alone gives a dE/d ln V of −1.03 eV and the stretched side −0.47, and neither counts as a result.", "The least direct gap changes by +21 meV when squeezed and by −9 meV when stretched. Those make no single slope. The squeezed side alone gives a dE/d ln V of −1.03 eV and the stretched side −0.47, and neither counts as a result.", "The remaining notes are on the crystal's structure and ground state.", "At its size, the gap in r²SCAN is typically 20 to 40% too narrow, by our tests, and can be under half the real one."]}, "run_times": {"this_property": ["r²SCAN relaxation in a fixed cell, 9 runs (80 atoms, 36 k-points): from 1.7 min (4 steps) to 4.1 min (8 steps) on 16 vCPUs (AMD EPYC), summing to 26 min.", "r²SCAN single point with band energies, 3 runs (80 atoms, 24 k-points, bands at 34 k-points): 62 to 67 s each on 16 vCPUs (AMD EPYC), summing to 3.2 min.", "Together these used 7.9 vCPU-hours."]}}